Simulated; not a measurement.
{"formula": "Li4Sc3NpTe8", "space_group": "R-3m", "property": "magnetic ground state among collinear orders", "method": {"name": "r²SCAN+rVV10", "program": "dft", "known_error": "On compounds of Ce, Yb and the actinides in our tests, it told rightly whether a magnet has a net moment or is an antiferromagnet in 29 of 41, and gave moments to 30 of 43 that have no magnetic order."}, "notes": ["The moments are spins alone, and a site's is that within a sphere whose radius is about 0.4 of its atom's shortest bond.", "The values with spin–orbit coupling rest on a further run, with no atom moved and the spins started along c. All the others leave it out. A small change in an actinide's spin doesn't show that the coupling matters little.", "A partly filled 5f shell has several states in r²SCAN, and a calculation can end in one that is up to 0.1 eV per atom above the lowest, with another gap and another ranking of the magnetic orders.", "The moments on neptunium are the spins alone, without the orbital moment, which opposes the spin and is usually as large or larger. The real moments on neptunium, and their order, may be quite different, or they may vanish.", "The ground state's two gaps alone don't show whether spin–orbit coupling has inverted the bands.", "With spin–orbit coupling a gap in r²SCAN+rVV10 is usually too narrow, unless the bands are inverted, so it needn't be nearer the real one than the gap without."], "caution": "Some of these results are doubtful; see the notes after them.", "structure": {"cell": {"a": 8.451, "c": 20.804}, "sites": [["Li", "3a", 0, 0, 0], ["Li", "9e", 0.5, 0, 0], ["Sc", "9d", 0.5, 0, 0.5], ["Np", "3b", 0, 0, 0.5], ["Te", "6c", 0, 0, 0.247], ["Te", "18h", 0.1588, 0.8412, 0.0834]], "relaxed_in": "r²SCAN+rVV10", "starting_structure": "a calculated one from the Alexandria database"}, "values": {"magnetic_order": "ferromagnetic", "kind_of_order_is_decided_in_this_method": false, "net_moment_μB_per_formula_unit": 4.0, "magnetisation_T": 0.11, "site_moments_μB": {"Np": 3.75}, "with_spin_orbit": {"sizes_of_spin_moments_μB": {"Np": 3.6}, "net_spin_moment_μB_per_formula_unit": 3.88}, "without_it_on_the_same_k_points": {"sizes_of_spin_moments_μB": {"Np": 3.75}, "net_spin_moment_μB_per_formula_unit": 4.0}, "list_of_orders": [{"order": "spins opposed in 2/3 of the Np–Np pairs at 8.45 Å and 1/3 at 8.48 Å", "energy_meV_per_magnetic_atom": -427}, {"order": "spins opposed in none of the Np–Np pairs at 8.45 Å and all at 8.48 Å", "energy_meV_per_magnetic_atom": -399}, {"order": "spins opposed in 2/3 of the Np–Np pairs at 8.45 Å and 2/3 at 8.48 Å", "energy_meV_per_magnetic_atom": -28}, {"order": "parallel spins", "energy_meV_per_magnetic_atom": 0}]}, "ground_state": {"method": "r²SCAN+rVV10", "program": "dft", "energy_above_hull_meV_per_atom": 26}, "notes_on_the_results": {"notes": ["By their coarse meshes of k-points, the list's energies can be several meV off.", "The magnetic order is undecided, since the states that were compared may fill their orbitals differently. The values are for the one that ends lowest.", "This is the lowest state found from four collinear starts. The list's distances and energies, per Np, are from rougher runs with fewer k-points, on the structure relaxed from parallel spins. With the two compared states relaxed and with the full k-points, the best other state lies 163 meV per Np higher. In the list, the state at 0 is a metal.", "The rougher runs and the final ones disagree by far more than their k-points explain, so they probably reached different fillings of the orbitals. So the differences from parallel spins in the list aren't couplings of the spins, and the order is in doubt.", "In r²SCAN+rVV10, a gap as narrow as this crystal's is often half the real one, or less."]}}